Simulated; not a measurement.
{"formula": "Tl3AsS4", "space_group": "Pnma", "property": "an insulator's band gap by Slater's half-occupation idea, a semilocal stand-in for GW", "method": {"name": "the DFT-1/2 method, starting from the crystal as relaxed in r²SCAN+rVV10", "program": "VASP 6.6.1; Quantum ESPRESSO 7.5 for the free atoms' tabulated potentials", "run_in": "PBEsol-1/2", "in_general": "Ferreira, Marques and Teles's method (2008) adds to PBEsol the change in an atom's potential on losing half an electron, cut off to give the widest gap. It is self-consistent, without spin–orbit coupling. Against Tran and Blaha's measured gaps (2017), ours average 0.3 eV too wide for 32 semiconductors (at worst 1.0), and too narrow for five wide-gap oxides (0.5), seven wide-gap halides (1.0), and copper(I) oxide and halides (0.9). Quantum ESPRESSO's atomic code gives that change in the potential, and VASP the levels. Our own scripts trim the change, add it to the PAW data, choose the shells and radii, and find the band edges.", "caveats": ["Its base functional and its rule for d shells were kept here partly because the alternatives overshot measured gaps further, and this crystal may have been among those compared."]}, "caution": "Some of these results are doubtful; see the notes after them.", "structure": {"cell": {"a": 8.889, "b": 10.781, "c": 9.083}, "sites": [["Tl", "4c", 0.1121, 0.25, 0.1098], ["Tl", "8d", 0.0633, 0.5485, 0.3045], ["As", "4c", 0.2187, 0.25, 0.5271], ["S", "4c", 0.1936, 0.25, 0.7674], ["S", "4c", 0.494, 0.25, 0.0674], ["S", "8d", 0.1565, 0.5854, 0.9644]], "relaxed_in": "r²SCAN+rVV10", "starting_structure": "a measured one from the Crystallography Open Database"}, "values": {"band_gap_in_PBEsol-1/2_in_eV": 2.19, "excess_of_the_least_direct_gap_over_the_band_gap_in_PBEsol-1/2_in_eV": 0.04}, "notes_on_the_results": {"notes": ["Band gap in PBEsol-1/2, by VASP, on the structure that r²SCAN+rVV10 gave: 2.19 eV, indirect, from the zone-boundary point k = (0, 0, 0.5) to a point near k = (0, 0, 0.17). At their nearest, the two edges' k-points lie 0.23 Å⁻¹ apart. The least direct gap is 2.23 eV, at a point near k = (0.03, 0, 0.21). Here k is in the reciprocal axes of the conventional cell.", "In plain PBEsol, the valence top's projection on the atoms' orbitals is 63% S p and 33% Tl s. Half an electron was taken from each of S 3p and Tl 6s.", "The radii were scanned on a coarser k-mesh, where plain PBEsol gives a gap of 1.37 eV. Each shell was scanned with the other kept shells corrected. With S 3p's potential cut off at 1.37, 1.60 and 1.87 Å, the gap is 2.05, 2.18 and 2.15 eV, against 1.59 without it, so 1.69 Å was taken, at the peak of a curve through those. With Tl 6s's potential cut off at 1.46, 1.70 and 1.99 Å, the gap is 2.12, 2.19 and 2.14 eV, against 1.71 without it, so 1.73 Å was taken, at the peak of a curve through those.", "With the correction, the projection is 68% S p and 29% Tl s at the valence top, and 51% S p, 27% As s and 10% Tl p at the conduction bottom. Both edges have much S p in them. The correction lowers all of a shell's orbitals alike, so the method is unreliable for such a gap.", "Band gap in r²SCAN+rVV10 itself, by our DFT code in the ground state: 1.69 eV, indirect, from the zone-boundary point k = (0, 0, 0.5) to a point near k = (0, 0, 0.17)."], "on_the_method": {"caveats": ["With the correction, the projection is 68% S p and 29% Tl s at the valence top, and 51% S p, 27% As s and 10% Tl p at the conduction bottom. Both edges have much S p in them. The correction lowers all of a shell's orbitals alike, so the method is unreliable for such a gap."]}}, "run_times": {"this_calculation": ["VASP, PBEsol-1/2 ground state and band-edge search, with the coarser runs that choose the correction (32 atoms, 3×3×3 k-mesh): 1.8 h on 16 vCPUs (AMD EPYC)."]}}